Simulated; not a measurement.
{"formula": "GaMo4Se8", "space_group": "Imm2", "property": "refractive index and optical absorption", "method": {"name": "r²SCAN by independent particles, moved to HSE06's gap, without excitons, local fields, phonons or spin–orbit coupling", "program": "dft", "known_error": "We have no test on magnets, and in our tests on 54 other crystals with direct gaps over 1.2 eV, it missed the refractive index measured below the gap by 3% on average."}, "notes": ["The onsets share the error of HSE06's gap. We have no test on such magnets, and in our tests on 44 magnetic insulators of 3d metals HSE06 missed the measured gap by 0.7 eV on average.", "Coordinates of k are in the reciprocal axes of the conventional cell.", "The remaining notes are on the crystal's structure and ground state.", "r²SCAN can choose the wrong magnetic order, or give one to a crystal that really has none."], "caution": "Some of these results are doubtful; see the notes after them.", "structure": {"cell": {"a": 7.187, "b": 7.306, "c": 10.259}, "sites": [["Ga", "2a", 0, 0, 0], ["Mo", "4c", 0.192, 0, 0.4008], ["Mo", "4d", 0, 0.2016, 0.6029], ["Se", "4c", 0.2682, 0, 0.636], ["Se", "4c", 0.2717, 0, 0.1389], ["Se", "4d", 0, 0.2724, 0.8663], ["Se", "4d", 0, 0.2754, 0.3685]], "relaxed_in": "r²SCAN", "starting_structure": "a measured one from the Crystallography Open Database"}, "values": {"refractive_index_at_long_wavelengths": 3.5, "electronic_permittivity": 12.3, "refractive_index_at_589_nm": 4.03, "refractive_index_at_589_nm_by_polarisation": {"along a": 4.09, "along b": 4.04, "along c": 3.98}, "birefringence_at_long_wavelengths": 0.014, "birefringence_at_589_nm": 0.11, "abbe_number": null, "onset_of_direct_absorption_at_1_per_μm_eV": 0.92, "onset_above_band_gap_eV": 0.02, "onset_of_direct_absorption_at_10_per_μm_eV": 1.19, "direct_absorption_at_589_nm_per_μm": 4.3, "efficiency_of_an_ideal_solar_cell_0.5_μm_thick_by_direct_absorption_percent": 22.2}, "ground_state": {"method": "r²SCAN", "program": "dft", "energy_above_hull_meV_per_atom": 15, "magnetic_order": "ferromagnetic", "kind_of_order_is_decided_in_this_method": false}, "notes_on_the_results": {"notes": ["Every transition is moved up by 0.58 eV, which makes the least direct gap 0.91 eV, as in HSE06. That is also its band gap, to within 0.02 eV.", "The transition across r²SCAN's least direct gap, at the zone-boundary point k = (0.5, 0.5, 0), is forbidden or nearly so: its Kane energy 2|p|²/m is under 0.01 eV. The first transition at that point whose mean Kane energy is 1 eV or more lies 2.24 eV higher.", "The polarisations' onsets lie close together: their spread, from where one reaches 1 per μm to where all do, is 0.03 eV.", "Up to 8 eV, the mean ε₂, smoothed, has peaks of 2.9 at 1.2 eV, 15 at 3.4 eV, 15 at 4.0 eV and 15 at 5.8 eV.", "Light of 589 nm lies above the direct gap, so the index there is the real part of a complex one, which we haven't tested and which can change fast with the wavelength. The mean index rises by 0.6335 from 656 to 486 nm, for an Abbe number of 4.8, which doesn't count, since the crystal absorbs at or near those wavelengths.", "Sunlight (AM1.5G) offers 52.1 mA/cm² above the band gap of 0.90 eV, of which a film 500 nm thick on a mirror, with no reflection at its front, absorbs 39.8. With only the radiative loss of a perfect absorber with that gap, a film's efficiency would be 22.2%. That is as uncertain as the absorption near the edge.", "The shift exceeds the gap that it corrects, so the strength of the absorption near the edge is uncertain. Where that absorption is strong, the index is uncertain too, even at long wavelengths. In a magnet one shift for all transitions is crude, and those within an ion's own shell, which colour many such crystals, are missing.", "HSE06 can hold up moments and open a false gap in a compound of a 4d or 5d metal that is really a metal, as many ruthenates and molybdates are.", "The remaining notes are on the crystal's structure and ground state.", "The magnetic order is undecided, since the lowest states are too close to rank with confidence.", "The gap depends on the order: in r²SCAN and on the same k-points, another state, with opposed spins and no net moment, has a gap that is 0.07 eV wider.", "In r²SCAN, a gap as narrow as this crystal's is often half the real one, or less."]}, "run_times": {"this_property": ["HSE06 single point with band energies, 2 runs (13 atoms, 3×3×3 k-mesh, spin-polarised): 1.7 min (bands at 5 k-points) and 1.7 min (bands at 6 k-points) on 16 vCPUs (AMD EPYC).", "PBEsol+U single point, 2 runs (13 atoms, 2×2×2 k-mesh, spin-polarised): 11 to 13 s each on 4 vCPUs (AMD EPYC).", "PBEsol+U search for the lowest filling of the orbitals (13 atoms, 2×2×2 k-mesh, spin-polarised, light settings): 3.1 min on 4 vCPUs (AMD EPYC).", "HSE06 single point with band energies (13 atoms, 3×3×3 k-mesh, bands at 6 k-points, spin-polarised): 4.2 min on 16 vCPUs (AMD EPYC).", "r²SCAN single point with independent-particle optics, 2 runs (13 atoms, 144 k-points, spin-polarised): 88 s (1 k-point for the optics, 37 empty bands) and 17 min (72 empty bands) on 16 vCPUs (AMD EPYC).", "Together these used 7.1 vCPU-hours."]}}